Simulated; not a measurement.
{"formula": "AgHgRhF6", "space_group": "P-31c", "property": "effective masses", "method": {"name": "r²SCAN without spin–orbit coupling or phonons, as the bare bands' conductivity masses, averaged over each edge's carriers at 300 K", "program": "The DFT code and BoltzTraP2 26.3.1"}, "notes": ["A carrier's mass is the harmonic mean over directions.", "The distance to the next band is the least at one k-point, among the states within 0.1 eV of the edge.", "Spin–orbit coupling on its heavy atoms can change the masses markedly.", "Spin–orbit coupling splits a degenerate valence top, and can make the holes' density-of-states mass lighter.", "The remaining notes are on the crystal's structure and ground state.", "r²SCAN puts Cu's and Ag's filled d levels too high, so such a compound's gap is typically 1 to 2 eV too narrow, and can close."], "caution": "Some of these results are doubtful; see the notes after them.", "values": {"electron_mass_mₑ": 0.71, "electron_masses_by_direction_mₑ": {"in the ab plane": 0.7, "along c": 0.71}, "electron_density_of_states_mass_mₑ": 0.69, "effective_density_of_conduction_states_at_300_K_per_cm3": 1.5e+19, "conduction_bottom_at": "Γ", "distance_to_the_next_conduction_band_eV": 1.04, "hole_mass_mₑ": 3.9, "hole_masses_by_direction_mₑ": {"in the ab plane": 4.0, "along c": 3.7}, "hole_density_of_states_mass_mₑ": 7.3, "effective_density_of_valence_states_at_300_K_per_cm3": 4.9e+20, "valence_top_at": "Γ", "distance_to_the_next_valence_band_eV": 0.0}, "structure": {"cell": {"a": 5.876, "c": 8.866}, "sites": [["Ag", "2b", 0, 0, 0], ["Hg", "2c", "1/3", "2/3", 0.25], ["Rh", "2d", "2/3", "1/3", 0.25], ["F", "12i", 0.0448, 0.3821, 0.6326]], "relaxed_in": "r²SCAN", "starting_structure": "a calculated one from the Alexandria database"}, "ground_state": {"method": "r²SCAN", "program": "dft", "energy_above_hull_meV_per_atom": 15, "magnetic_order": "none"}, "notes_on_the_results": {"notes": ["Two bands meet at the valence top, to within 5 meV.", "The gap of these bands, 1.08 eV, is well under HSE06's with spin–orbit coupling, 2.48, but HSE06 can overstate the gaps of such compounds, so either may be the nearer."], "on_the_method": {"known_error": "We have no test on bands as narrow as its holes', whose masses depend strongly on the functional, and whose real carriers often hop as small polarons."}}, "run_times": {"this_property": ["r²SCAN single point with band energies (18 atoms, 48 k-points, bands at 32 k-points): 24 s on 4 vCPUs (Intel Xeon).", "r²SCAN single point with band energies, 4 runs (18 atoms, 48 k-points): from 15 s (bands at 94 k-points) to 40 s (bands at 320 k-points) on 16 vCPUs (Intel Xeon), summing to 1.8 min.", "BoltzTraP2, band interpolation and Boltzmann transport (18 atoms, 7 bands, 248 irreducible k-points): 8 s on 4 vCPUs (AMD EPYC).", "Together these used 31 vCPU-minutes."]}}